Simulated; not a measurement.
{"formula": "Fe3C", "space_group": "Pnma", "property": "relaxed structure and ground state", "method": {"name": "revPBE", "program": "dft", "in_general": "The crystal is relaxed with density functional theory in a plane-wave PAW code, using revPBE, a GGA functional, with spin. DFT starts from a learned potential's guess (PET-MAD or PET-OMat) where that lies near the starting structure, and from the starting structure too where the guess goes far. A few collinear magnetic orders are tried wherever a moment survives, and the relaxation keeps the starting symmetry unless such an order lowers it. All this is at 0 K, for perfectly ordered crystals, without zero-point energy, spin–orbit coupling, a Hubbard U or long-range dispersion forces."}, "structure": {"cell": {"a": 5.06, "b": 6.76, "c": 4.514}, "sites": [["Fe", "4c", 0.0366, 0.25, 0.1646], ["Fe", "8d", 0.1753, 0.0684, 0.6699], ["C", "4c", 0.3759, 0.25, 0.9385]], "relaxed_in": "revPBE", "starting_structure": "a measured one from the Crystallography Open Database", "before_relaxation": {"space_group": "Pnma", "cell": {"a": 5.092, "b": 6.741, "c": 4.527}, "sites": [["Fe", "4c", 0.0388, 0.25, 0.1578], ["Fe", "8d", 0.1834, 0.0689, 0.6656], ["C", "4c", 0.3764, 0.25, 0.9426]]}}, "values": {"volume_Å3_per_atom": 9.65, "density_g_per_cm3": 7.72, "formation_energy_eV_per_atom": 0.078, "band_gap_eV": 0.0, "magnetic_order": "ferromagnetic", "net_spin_moment_μB_per_formula_unit": 5.75, "largest_atomic_spin_moment_μB": 1.93}, "measured": ["Measured at an unlisted temperature: a = 5.092 Å, b = 6.741 Å and c = 4.527 Å (Fruchart et al., Journal of Solid State Chemistry, 1984; COD 1008725). The relaxed volume is 0.6% smaller. In the measured cell, the relaxed fractional coordinates put every atom within 0.05 Å of its measured place."], "notes_on_the_results": {"notes": ["Relaxed Fe₃C: space group Pnma, 16 atoms in the primitive cell, 9.65 Å³ per atom, 7.72 g/cm³", "Neighbours: Fe1 has 2 C at 1.97 and 2.00 Å (145° apart) and 12 Fe at 2.52 to 2.68 Å. Fe2 has 3 C (1 at 2.00, 1 at 2.01 and 1 at 2.41 Å, the nearest two 99° apart) and 11 Fe at 2.46 to 2.68 Å. C has 8 Fe (6 at 1.97 to 2.01 and 2 at 2.41 Å).", "Formation energy: 0.078 eV per atom, from ferromagnetic bcc Fe (space group Im-3m) and graphite (space group P6_3/mmc).", "Magnetism: ferromagnetic, with a net moment of 5.75 μB per formula unit (μ₀M = 1.737 T). The moments within atomic spheres, whose radii are about 0.4 of each atom's shortest bond and so grow with it, are Fe1 1.93, Fe2 1.88, C −0.14 μB.", "This is the lowest state found from 17 collinear starts. On the structure relaxed from parallel spins, rougher runs with fewer k-points give the states these energies in meV per Fe, by the share of pairs that are opposed: parallel, 0; none of Fe2–Fe2 at 2.46 Å, none of Fe1–Fe2 at 2.52 Å, all of Fe2–Fe2 at 2.52 Å and all at 2.55 Å, +97; all of Fe2–Fe2 at 2.46 Å, half of Fe1–Fe2 at 2.52 Å, none of Fe2–Fe2 at 2.52 Å and none at 2.55 Å, +102. With each relaxed and with the full k-points, the best other state (none of Fe2–Fe2 at 2.46 Å, all of Fe1–Fe2 at 2.52 Å, all of Fe2–Fe2 at 2.52 Å and all at 2.55 Å) lies 85 meV per Fe higher. The list leaves out further states, from +104 up.", "Band gap (revPBE): none, so it is a metal. The density of states at the Fermi level, averaged over about 0.1 eV, is 0.63 per eV per atom. Its spin polarisation is 8%, in favour of the minority spin."]}, "run_times": {"this_calculation": ["revPBE single point, 13 runs (16 atoms): from 15 s (240 k-points, light settings) to 2.3 min (200 k-points, spin-polarised, light settings) on 4 vCPUs, summing to 18 min.", "revPBE single point, 8 runs (spin-polarised): from 13 s (16 atoms, 240 k-points, light settings) to 69 s (16 atoms, 560 k-points) on 16 vCPUs, summing to 4.2 min.", "revPBE relaxation, 3 runs (16 atoms, 240 k-points, spin-polarised): from 93 s (6 steps) to 1.9 min (7 steps) on 16 vCPUs, summing to 5.4 min.", "revPBE single point with band energies (16 atoms, 560 k-points, bands at 250 k-points, spin-polarised): 47 s on 16 vCPUs (AMD EPYC).", "Together these used 3.9 vCPU-hours."]}}